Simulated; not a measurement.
{"formula": "Mn5Co", "space_group": "Cmmm", "property": "surface energy and work function", "of": {"face": "(0 1 0)", "termination": "2 Mn, with MnCo at 1.49 Å beneath it as cut"}, "method": {"name": "r²SCAN on a slab", "program": "dft", "known_error": "In our r²SCAN tests on four faces of Fe and Ni, work functions were 0.25 to 1.0 eV too low, and Fe's mean surface energy matched measurement; other magnets' are untested."}, "notes": ["The slab was started in the crystal's magnetic order, and no other was tried at the face.", "The surface stress is rough: in our test on one face of a metal, it went from 0.8 to 1.9 N/m with the mesh and the thickness.", "The moments are sizes, for each element's outermost atoms, however deep those lie. Each is within a sphere whose radius is about 0.4 of its atom's shortest bond, so a change in that bond at the face changes the value by that alone.", "The cut breaks 55.5 Mn–Mn (2.60 to 3.05 Å) and 11.1 Mn–Co (3.01 Å) bonds per nm², for the two new faces together.", "The slab is bare and stoichiometric. A learned potential (PET-OMat) chose its cut and starting positions, from which r²SCAN relaxed it. A reconstruction may have been missed, and no other thickness was tried.", "The remaining notes are on the crystal's structure and ground state.", "r²SCAN puts the magnetic metals Cr, Fe and Co too low in energy beside many of their compounds, so one that has been made can seem unstable, most of all where that element is among its competing phases.", "r²SCAN can give a metal moments that are too large, or that the real one lacks, and can choose the wrong order.", "r²SCAN's large moments on Mn made several metals' volumes over 5% too large in our tests."], "caution": "The crystal's structure or ground state is in some doubt; see the notes after the results.", "values": {"surface_energy_J_per_m2": 1.63, "work_function_eV": 3.79, "tensile_surface_stress_averaged_over_directions_N_per_m": 2.2, "outer_atoms_move_out_from_slab_middle_A": {"Mn": 0.01}, "moment_within_spheres_of_topmost_atoms_μB": {"Mn": 4.08, "Co": 1.74}, "their_moment_within_spheres_in_the_crystal_μB": {"Mn": 3.62, "Co": 1.78}}, "structure": {"cell": {"a": 4.245, "b": 9.043, "c": 4.244}, "sites": [["Mn", "2a", 0, 0, 0], ["Mn", "4i", 0, 0.3375, 0], ["Mn", "4j", 0, 0.1666, 0.5], ["Co", "2c", 0.5, 0, 0.5]], "relaxed_in": "r²SCAN", "starting_structure": "a calculated one from the Alexandria database", "slab": {"atoms": 24, "thickness_A": 18.1, "surface_cell": {"a": 4.24, "b": 4.25, "gamma": 90.0}}}, "ground_state": {"method": "r²SCAN", "program": "dft", "energy_above_hull_meV_per_atom": 52, "magnetic_order": "antiferromagnetic"}, "notes_on_the_results": {"notes": ["The remaining notes are on the crystal's structure and ground state.", "The crystal's relaxation moved far from the starting structure."]}, "run_times": {"this_property": ["The learned potential PET-OMat, first guess at the structure, which DFT may not use (12 atoms): 9 s on 4 vCPUs (Intel Xeon).", "The learned potential PET-OMat, screening and relaxations of candidate slabs, 3 runs (at most 96 atoms): from 64 s (1 face) to 3.8 min (13 faces) on 16 vCPUs, summing to 6.4 min.", "r²SCAN relaxation in a fixed cell, 4 runs (spin-polarised, cell with vacuum): from 51 s (36 atoms, 36 k-points, 5 steps) to 6.1 min (36 atoms, 36 k-points, 6 steps) on 16 vCPUs, summing to 10 min.", "r²SCAN single point, 7 runs (spin-polarised): from 19 s (12 atoms, 1,352 k-points) to 4.0 min (36 atoms, 78 k-points, cell with vacuum) on 16 vCPUs, summing to 11 min.", "Together these used 7.2 vCPU-hours.", "These runs were for 4 cuts of its faces together."]}}